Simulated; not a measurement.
{"formula": "C12H14Br2N2PdS", "space_group": "P-1", "property": "band gap", "method": {"name": "HSE06, without phonons or spin–orbit coupling, but for the values that name the coupling", "program": "dft", "known_error": ""}, "notes": ["Coordinates of k are in the reciprocal axes of the conventional cell."], "structure": {"cell": {"a": 8.357, "b": 9.579, "c": 9.785, "alpha": 106.86, "beta": 104.1, "gamma": 102.15}, "sites": [["N", "2i", 0.0951, 0.3482, 0.3318], ["N", "2i", 0.3264, 0.5401, 0.4333], ["H", "2i", 0.0312, 0.8881, 0.782], ["H", "2i", 0.066, 0.7707, 0.8888], ["H", "2i", 0.049, 0.3371, 0.5369], ["H", "2i", 0.0683, 0.8932, 0.1968], ["H", "2i", 0.0952, 0.0891, 0.4386], ["H", "2i", 0.1677, 0.7708, 0.748], ["H", "2i", 0.2721, 0.0899, 0.6797], ["H", "2i", 0.3477, 0.5845, 0.6672], ["H", "2i", 0.3705, 0.8777, 0.091], ["H", "2i", 0.365, 0.7012, 0.9573], ["H", "2i", 0.4432, 0.9052, 0.6796], ["H", "2i", 0.4488, 0.2774, 0.4442], ["H", "2i", 0.5071, 0.7658, 0.144], ["H", "2i", 0.5047, 0.6541, 0.3566], ["Pd", "2i", 0.2416, 0.4222, 0.1011], ["C", "2i", 0.0517, 0.7786, 0.7781], ["C", "2i", 0.1295, 0.3943, 0.4863], ["C", "2i", 0.1522, 0.8982, 0.3031], ["C", "2i", 0.1667, 0.0071, 0.4384], ["C", "2i", 0.2164, 0.4378, 0.2988], ["C", "2i", 0.2429, 0.7916, 0.3033], ["C", "2i", 0.2676, 0.008, 0.5745], ["C", "2i", 0.2747, 0.5162, 0.5506], ["C", "2i", 0.3519, 0.7959, 0.4393], ["C", "2i", 0.3606, 0.9037, 0.5742], ["C", "2i", 0.3825, 0.7632, 0.0747], ["C", "2i", 0.4487, 0.6812, 0.4471], ["S", "2i", 0.2072, 0.6585, 0.119], ["Br", "2i", 0.2514, 0.3893, 0.8399], ["Br", "2i", 0.2855, 0.17, 0.0834]], "relaxed_in": "r²SCAN+rVV10", "starting_structure": "a measured one from the Crystallography Open Database"}, "values": {"band_gap_eV": 3.64, "gap_type": "indirect, but nearly direct", "valence_top_at": "zone-boundary point k = (0.5, 0, −0.5)", "conduction_bottom_at": "zone-boundary point k = (0.5, −0.5, 0)", "least_direct_gap_eV": 3.66, "least_direct_gap_at": "zone-boundary point k = (0.5, −0.5, 0)", "band_gap_with_spin_orbit_eV": 3.6}, "ground_state": {"method": "r²SCAN+rVV10", "program": "dft", "energy_above_hull_meV_per_atom": 229, "band_gap_eV": 2.56, "magnetic_order": "none"}, "notes_on_the_results": {"notes": ["The gap with spin–orbit coupling is HSE06's, less the 0.04 eV that the coupling takes from the gap in r²SCAN on this structure."]}, "run_times": {"this_property": ["HSE06 single point with band energies (64 atoms, 18 k-points, bands at 6 k-points): 62 s on 32 vCPUs (Intel Xeon).", "r²SCAN single point, 2 runs (64 atoms): 16 s (18 k-points) and 86 s (80 k-points) on 16 vCPUs (Intel Xeon).", "r²SCAN single point with band energies, 2 runs (64 atoms, 18 k-points): 33 s (bands at 77 k-points) and 58 s (bands at 39 k-points) on 16 vCPUs (Intel Xeon).", "r²SCAN+SOC single point with band energies (64 atoms, 18 k-points, with a search for the band edges over many further k-points): 37 s on 16 vCPUs (Intel Xeon).", "Together these used 94 vCPU-minutes.", "Of these, the runs added for a study of the band edges with spin–orbit coupling (methods run: r²SCAN, r²SCAN+SOC) used 61 vCPU-minutes.", "A calculation may also rest on runs that weren't added for it."]}}